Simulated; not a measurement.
{"formula": "SrCoF5", "space_group": "C2/c", "property": "surface energy and band edges", "of": {"face": "(1 1 0)", "terminations": ["F, with F at 0.20 Å and F at 0.88 Å beneath it as cut", "F, with F at 0.13 Å and Sr at 0.92 Å beneath it as cut"]}, "method": {"name": "r²SCAN+U (U = 2.3 eV on Co) on a slab, with HSE06 for the band edges that are marked so", "program": "dft", "known_error": "Magnets with a gap are untested, and on ten faces of other crystals ionisation energies were on average 0.8 eV too low in r²SCAN and 0.4 eV off in HSE06, and up to 1.7 and 1.1 too low. No slab in those tests had a U."}, "notes": ["The slab was started in the crystal's magnetic order, and no other was tried at the face.", "The band edges are the crystal's own, and leave out the face's states in the gap, which either side may hold.", "The moments are sizes, for each element's outermost atoms, however deep those lie. Each is within a sphere whose radius is about 0.4 of its atom's shortest bond, so a change in that bond at the face changes the value by that alone.", "The cut breaks 7.1 Sr–F (2.42 to 2.58 Å) and 4.7 Co–F (1.95 Å) bonds per nm², for the two new faces together.", "The slab's two sides differ, so its energy and stress are their means, and any pair of numbers is in the order of the terminations.", "The slab is bare and stoichiometric. A learned potential (PET-OMat) chose its cut and starting positions, from which r²SCAN+U relaxed it, with its middle held. A reconstruction may have been missed.", "The remaining notes are on the crystal's structure and ground state.", "In our tests on five chlorides and bromides, the gap in r²SCAN with a U was up to 1.5 eV too narrow. We have tested no fluoride, whose gap may be several eV too narrow.", "r²SCAN+U can choose the wrong magnetic order, or give one to a crystal that really has none."], "caution": "Some of these results are doubtful; see the notes after them.", "structure": {"cell": {"a": 9.311, "b": 6.69, "c": 7.828, "beta": 114.82}, "sites": [["Sr", "4e", 0, 0.4514, 0.25], ["Co", "4a", 0, 0, 0], ["F", "4e", 0, 0.0664, 0.25], ["F", "8f", 0.0124, 0.2887, 0.9728], ["F", "8f", 0.2151, 0.0189, 0.6098]], "relaxed_in": "r²SCAN+U (U = 2.3 eV on Co)", "starting_structure": "a calculated one from the Alexandria database", "slab": {"atoms": 42, "thickness_A": 15.7, "surface_cell": {"a": 5.73, "b": 7.83, "gamma": 109.9}}}, "values": {"mean_surface_energy_J_per_m2": 0.61, "ionisation_energy_eV": [10.41, 8.6], "electron_affinity_eV": [7.72, 5.91], "ionisation_energy_hse06_eV": [11.63, 9.73], "electron_affinity_hse06_eV": [7.26, 5.35], "filled_surface_states_above_valence_top_eV": 0.37, "mean_tensile_surface_stress_averaged_over_directions_N_per_m": 0.0, "outer_atoms_move_out_from_slab_middle_A": [{"F": 0.3}, {"F": -0.01}], "moment_within_spheres_of_topmost_atoms_μB": [{"Co": 2.93}, {"Co": 3.1}], "their_moment_within_spheres_in_the_crystal_μB": [{"Co": 3.1}, {"Co": 3.1}]}, "ground_state": {"method": "r²SCAN+U", "program": "dft", "energy_above_hull_meV_per_atom": 0, "magnetic_order": "antiferromagnetic"}, "notes_on_the_results": {"notes": ["Relaxing moves F atoms by up to 1.0 Å, so the values are of a face that has rearranged, and may no longer end as it was cut.", "In HSE06 the crystal and the slab may have their open shells in different states, so its band edges are less sure.", "In the slab's middle, the orbitals that have a U started from the crystal's own filling. Near its faces they went on from a thinner slab's, which had started from that too. The free atoms were slightly shaken. Some or all of the outer Co ions ended in another filling than the crystal's. The outer ions' other fillings weren't searched, and one may lie lower.", "The remaining notes are on the crystal's structure and ground state.", "Learned potentials relaxed some other structures of this formula and put them higher, and DFT didn't calculate them, so one may still be lower."]}, "run_times": {"this_property": ["The learned potential PET-OMat, first guess at the structure, which DFT may not use (14 atoms): 11 s on 4 vCPUs (AMD EPYC).", "The learned potential PET-OMat, screening and relaxations of candidate slabs, 4 runs: from 89 s (at most 96 atoms, 1 face) to 11 min (at most 96 atoms, 14 faces) on 16 vCPUs (AMD EPYC), summing to 17 min.", "r²SCAN+U relaxation in a fixed cell, 9 runs (spin-polarised): from 24 s (14 atoms, 60 k-points, 5 steps) to 6.0 min (84 atoms, 6 k-points, cell with vacuum, 7 steps) on 16 vCPUs, summing to 18 min.", "r²SCAN+U single point, 13 runs (spin-polarised): from 7 s (14 atoms, 60 k-points) to 2.4 min (84 atoms, 8 k-points, cell with vacuum) on 16 vCPUs, summing to 13 min.", "r²SCAN+U single point with band energies, 3 runs (spin-polarised, cell with vacuum): from 87 s (70 atoms, 9 k-points, bands at 20 k-points) to 4.8 min (84 atoms, 8 k-points, bands at 22 k-points) on 16 vCPUs, summing to 10 min.", "r²SCAN+U single point with band energies (14 atoms, 45 k-points, bands at 1 k-point, spin-polarised): 25 s on 4 vCPUs (Intel Xeon).", "HSE06 single point with band energies (14 atoms, 45 k-points, bands at 2 k-points, spin-polarised): 36 s on 16 vCPUs (AMD EPYC).", "HSE06 single point, with its SCF unconverged (56 atoms, 6 k-points, spin-polarised, cell with vacuum): 23 min on 16 vCPUs (Intel Xeon).", "HSE06 single point, unfinished (56 atoms, 6 k-points, spin-polarised, cell with vacuum): 6.3 h on 16 vCPUs (Intel Xeon).", "HSE06 single point, 2 runs (spin-polarised, cell with vacuum): 7.6 min (28 atoms, 6 k-points) and 72 min (42 atoms, 4 k-points) on 16 vCPUs (AMD EPYC).", "Together these used 143 vCPU-hours.", "These runs were for 3 cuts of its faces together."]}}